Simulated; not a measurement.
{"formula": "Ca2Cu7Al12", "space_group": "P-3", "property": "plasma frequency and Fermi velocity", "method": {"name": "r²SCAN", "program": "The DFT code and BoltzTraP2 26.3.1", "known_error": "In our tests on 28 metals, its plasma frequencies missed the measured ones by 13% in the median and were mostly too high, most of all in the magnets Fe and FeSn, at 1.7 and 2.6 times the measured."}, "notes": ["BoltzTraP2 interpolated the bands from 2146 irreducible k-points. The sums over the Fermi surface are at 300 K, without spin–orbit coupling. The plasma frequency is Drude's, unscreened. All electrons are taken to have one mean free path λ, which isn't calculated. Correlations that make electrons heavier are left out."], "values": {"plasma_frequency_eV": 4.65, "rms_fermi_velocity_1e5_m_per_s": 6.7, "resistivity_times_mean_free_path_1e-16_ohm_m2": 16.2, "lowest_plasma_frequency_eV": 4.15, "highest_plasma_frequency_eV": 5.52, "resistivity_times_mean_free_path_along_best_axis_1e-16_ohm_m2": 11.7, "resistivity_times_mean_free_path_along_worst_axis_1e-16_ohm_m2": 20.1}, "structure": {"cell": {"a": 10.001, "c": 3.929}, "sites": [["Ca", "2d", "1/3", "2/3", 0.2417], ["Cu", "1a", 0, 0, 0], ["Cu", "6g", 0.1199, 0.4089, 0.7441], ["Al", "6g", 0.0488, 0.6165, 0.7479], ["Al", "6g", 0.1157, 0.8503, 0.2428]], "relaxed_in": "r²SCAN", "starting_structure": "a calculated one from the Alexandria database"}, "ground_state": {"method": "r²SCAN", "program": "dft", "energy_above_hull_meV_per_atom": 62, "magnetic_order": "none"}, "notes_on_the_results": {"notes": ["The plasma frequency is 4.15 eV in the ab plane and 5.52 along c, with a root mean square of 4.65. On their own k-mesh, these sums have 0.30 states per eV and atom at the Fermi level.", "The resistivity times λ is 20.1 × 10⁻¹⁶ Ω m² in the ab plane and 11.7 along c, with a harmonic mean of 16.2."]}, "run_times": {"this_property": ["r²SCAN single point with band energies, 12 runs (21 atoms, 144 k-points): from 13 s (bands at 55 k-points) to 53 s (bands at 716 k-points) on 16 vCPUs (AMD EPYC), summing to 6.5 min.", "BoltzTraP2, band interpolation and Boltzmann transport, 5 runs (21 atoms, 11 bands): from 6 s (55 irreducible k-points) to 47 s (2,146 irreducible k-points) on 4 vCPUs (AMD EPYC), summing to 75 s.", "Together these used 1.8 vCPU-hours."]}}